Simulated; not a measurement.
{"formula": "LuMnO3", "space_group": "P6_3cm", "property": "the elastic constants, and the bulk, shear and Young's moduli", "method": {"name": "small strains, starting from the crystal as relaxed in vdW-DF2", "program": "VASP 6.6.1", "run_in": "vdW-DF2", "as_run": ["VASP strained the relaxed crystal, in vdW-DF2."], "in_general": "The cell is strained slightly along each independent direction, its atoms are relaxed, and the elastic constants are read from the stresses, in the ground state's own method and magnetic order. The moduli are Hill's means for a dense polycrystal at 0 K. They say how a perfect crystal gives at first, and nothing of when it yields or breaks. Our DFT code, VASP or ABINIT gives the forces and stresses, and our own scripts fit the constants to them. Outside our DFT code they also relax the atoms, and they correct VASP's stress for its cutoff."}, "notes": ["VASP strained the relaxed crystal, in vdW-DF2."], "structure": {"cell": {"a": 6.155, "c": 11.659}, "sites": [["Lu", "2a", 0, 0, 0], ["Lu", "4b", "1/3", "2/3", 0.0452], ["Mn", "6c", 0.3338, 0, 0.2759], ["O", "2a", 0, 0, 0.3011], ["O", "4b", "1/3", "2/3", 0.2549], ["O", "6c", 0.3049, 0, 0.1117], ["O", "6c", 0.3618, 0, 0.4393]], "relaxed_in": "vdW-DF2", "starting_structure": "a measured one from the Crystallography Open Database"}, "values": {"bulk_modulus_in_GPa": 151, "shear_modulus_in_GPa": 72, "Young's_modulus_in_GPa": 186}, "notes_on_the_results": {"notes": ["Elastic constants in GPa (atoms relaxed under strains of about 1%, x along a and y in the plane of a and b, averaged over magnetic domains): C₁₁ = 211, C₁₂ = 100, C₁₃ = 115, C₃₃ = 306, C₄₄ = 91.1.", "A polycrystal, by Hill's mean: bulk modulus 151 GPa, shear modulus 72.0 GPa, Young's modulus 186 GPa, Poisson's ratio 0.29."]}, "run_times": {"this_calculation": ["The learned potential PET-OMat, finite-difference Hessian to precondition DFT's relaxation, 9 runs (30 atoms): 16 to 25 s each on 4 vCPUs (AMD EPYC), summing to 3.1 min.", "VASP, vdW-DF2 relaxation in a fixed cell for the elastic constants, 9 runs (30 atoms, 128 k-points, spin-polarised): from 36 min (2 steps) to 2.6 h (6 steps) on 32 vCPUs, summing to 14 h.", "Together these used 463 vCPU-hours."]}}